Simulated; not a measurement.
{"formula": "CoMo2S4", "space_group": "C2/c", "property": "a calculation that gave no result", "of": {"calculation": "magnetocrystalline anisotropy", "settings": {"functional": "r2SCAN", "self-consistent": false}}, "method": {"name": "magnetocrystalline anisotropy, for the crystal as relaxed in r²SCAN", "program": "dft"}, "notes": ["The remaining notes are on the crystal's structure and ground state.", "A measured crystal that otherwise matches it is reported with a distortion to a lower symmetry, which the calculated one lacks.", "r²SCAN's large moments can open a gap in a chalcogenide or pnictide of Fe, Co or Ni that is really a metal, as FeSe is, though a real gap may also be over twice as wide.", "r²SCAN can choose the wrong magnetic order, or give one to a crystal that really has none.", "r²SCAN puts the magnetic metals Cr, Fe and Co too low in energy beside many of their compounds, so this crystal's energy above the hull may be too high."], "structure": {"cell": {"a": 11.877, "b": 6.583, "c": 12.806, "beta": 115.98}, "sites": [["Co", "8f", 0.2395, 0.1257, 0.2466], ["Mo", "8f", 0.0912, 0.1528, 0.9928], ["Mo", "8f", 0.0993, 0.4014, 0.494], ["S", "8f", 0.0189, 0.1279, 0.1363], ["S", "8f", 0.0408, 0.3809, 0.6497], ["S", "8f", 0.2334, 0.131, 0.884], ["S", "8f", 0.2467, 0.38, 0.3935]], "relaxed_in": "r²SCAN", "starting_structure": "a measured one from the Crystallography Open Database"}, "ground_state": {"method": "r²SCAN", "program": "dft", "energy_above_hull_meV_per_atom": 75, "magnetic_order": "antiferromagnetic"}, "notes_on_the_results": {"notes": ["The anisotropy is not settled, since the spins' response to spin–orbit coupling comes out unstable. An unstable response may be the method's fault, or the calculated collinear order may be no minimum.", "The remaining notes are on the crystal's structure and ground state.", "The crystal's relaxation began in space group Cc with 28 atoms in the primitive cell, and ended within 0.03 Å of the higher symmetry of space group C2/c."]}, "run_times": {"this_calculation": ["r²SCAN single point with force-theorem magnetic anisotropy, stopped by an error, 3 runs (28 atoms, 32 k-points, spin-polarised): 2.6 to 4.9 min each on 16 vCPUs (AMD EPYC), summing to 10 min."]}}